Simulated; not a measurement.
{"formula": "Au3InSn", "space_group": "Pmmn", "property": "Mössbauer parameters", "of": {"nucleus": "119Sn"}, "method": {"name": "r²SCAN", "program": "dft", "known_error": "In our tests its isomer shifts missed 27 measured ones by 0.12 mm/s on average, and its splittings were typically a quarter off, and too large for tin(II)."}, "notes": ["The parameters are for atoms at rest. Velocities are for the γ ray of 23.87 keV. The splitting has the sign of eQVzz, for the excited level's tabulated quadrupole moment Q of −132 mb (Stone, IAEA, INDC(NDS)-0833, 2021).", "The isomer shift is against CaSnO₃ or SnO₂, from the density at the nucleus by a straight line that is fitted to the measured shifts of 27 sites. How well it ranks similar crystals hasn't been tested.", "Spin–orbit coupling is left out, which can move the gradients at and beside Au, In and Sn. In our tests it moved some heavy elements' by next to nothing, and Bi's in Bi₂Se₃ by over half."], "structure": {"origin_choice": 2, "cell": {"a": 3.899, "b": 5.632, "c": 9.681}, "sites": [["Au", "2a", 0.25, 0.25, 0.1194], ["Au", "4e", 0.25, 0.0026, 0.7027], ["In", "2a", 0.25, 0.25, 0.4531], ["Sn", "2b", 0.25, 0.75, 0.0937]], "relaxed_in": "r²SCAN", "starting_structure": "a calculated one from the Alexandria database"}, "values": {"sites": {"Sn": {"isomer_shift_mm_per_s": 2.38, "quadrupole_splitting_mm_per_s": 0.72, "Vzz_1e21_V_per_m2": -8.38, "asymmetry": 0.44, "Vzz_axis": "along b (towards a neighbouring Au)"}}}, "ground_state": {"method": "r²SCAN", "program": "dft", "energy_above_hull_meV_per_atom": 26, "magnetic_order": "none"}, "notes_on_the_results": {"notes": ["By Löwdin's projections, Sn's valence shell holds 1.72 s and 2.68 p electrons, of which the p orbital along the axis of Vzz holds 0.94 electrons, and the two across it 0.87 each on average. These counts move charge from anions to cations, so they compare only between sites with like neighbours, and to about 0.03 electron. In our tests an imbalance of under 0.2 electron followed the gradient poorly. In a few test crystals an s electron was worth about +3.6 mm/s of shift, and a p electron −0.4."]}, "run_times": {"this_property": ["r²SCAN single point with electric field gradients, 2 runs (10 atoms): 15 s (880 k-points) and 28 s (1,800 k-points) on 16 vCPUs (AMD EPYC).", "r²SCAN single point (10 atoms, 420 k-points): 40 s on 4 vCPUs (AMD EPYC).", "Together these used 14 vCPU-minutes."]}}